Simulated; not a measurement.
{"formula": "C12H11Cl2HgNO3", "space_group": "P-1", "property": "relaxed structure and formation energy", "method": {"name": "r²SCAN+rVV10", "program": "dft", "known_error": "On molecular and organic crystals with hydrogen in our tests, none with a Hubbard U, it put 14 formation energies 0.1 eV per atom below their measured enthalpies, and made volumes 5% too small, on average. Its competing phases and elements may have used any of our builds. Put on one zero, their energies agreed within 0.13 meV per atom in nine of ten, but about one magnetic run in fifty ended in another state."}, "notes": ["The values with spin–orbit coupling rest on a further run, with no atom moved. All the others leave it out.", "The hull is built from a list of measured and predicted phases of these elements, in the same method. Most of those were relaxed by a learned potential and then loosely by DFT, which in a few left the potential's cell as it was.", "The formation energy leaves out zero-point energy, which matters with so much hydrogen.", "The cohesive energy is relative to free atoms, and not to free molecules.", "An organic compound can lie far above the hull and still keep, since its bonds change only over high barriers.", "The groups are judged by their atoms' distances, and leave out bonds to metals.", "A label such as H1 counts that element's sites, in the structure's order.", "Our list of phases has no other structure of this formula, so none was compared.", "In a crystal of molecules, the gap in r²SCAN+rVV10 was typically 35 to 45% narrower than by G₀W₀ in our tests."], "values": {"formation_energy_eV_per_atom": -0.283, "energy_above_hull_meV_per_atom": 239, "cohesive_energy_eV_per_atom": 4.78, "band_gap_eV": 2.71, "gap_is_direct": true, "least_direct_gap_eV": 2.71, "density_g_per_cm3": 2.54, "volume_Å3_per_atom": 10.64, "magnetic_order": "none", "formation_energy_with_spin_orbit_eV_per_atom": -0.282, "band_gap_with_spin_orbit_eV": 2.71, "least_direct_gap_with_spin_orbit_eV": 2.71, "covalent_groups_of_non_metals_per_formula_unit": {"C12H11NO3": 1}, "dimensions_of_bonding": 0, "is_polar": false, "nearest_neighbours_Å": {"H–C": 1.08, "C–O": 1.21, "N–C": 1.32, "C–C": 1.37, "Hg–Cl": 2.38}, "neighbours": {"N": "2 C at 1.32 and 1.36 Å (119° apart) and 1 Hg at 2.48 Å", "H1, H2, H3, H4, H5, H6, H7, H8, H9, H10 and H11": "1 C at 1.08 to 1.10 Å", "Hg": "3 Cl (2 at 2.38 and 1 at 3.07 Å), 1 N at 2.48 Å and 2 O at 2.74 and 2.85 Å", "C1, C3, C5, C10 and C11": "1 H at 1.08 to 1.09 Å and 2 C at 1.37 to 1.41 Å (C–C–C 119 to 121°)", "C2": "1 O at 1.36 Å and 2 C at 1.38 and 1.42 Å", "C4": "1 N at 1.36 Å and 2 C at 1.42 and 1.43 Å", "C6": "3 C (2 at 1.41 and 1 at 1.43 Å)", "C7": "2 H at 1.10 Å (107° apart), 1 O at 1.41 Å and 1 C at 1.50 Å (O–C–C 108°)", "C8": "1 H at 1.08 Å, 1 N at 1.32 Å and 1 C at 1.40 Å (N–C–C 123°)", "C9": "2 O at 1.21 and 1.33 Å (125° apart) and 1 C at 1.50 Å", "C12": "3 H (1 at 1.08 and 2 at 1.09 Å) and 1 O at 1.45 Å", "O1": "2 C at 1.36 and 1.41 Å (116° apart) and 1 Hg at 2.74 Å", "O2": "1 C at 1.21 Å and 1 Hg at 2.85 Å (C–O–Hg 121°)", "O3": "2 C at 1.33 and 1.45 Å (115° apart)", "Cl1": "2 Hg at 2.38 and 3.07 Å (95° apart)", "Cl2": "1 Hg at 2.38 Å"}, "shortest_distances_of_other_pairs_Å": {"Hg–C": 3.29}, "lowest_mixture_of_other_formulas": [{"formula": "C", "share_of_atoms": 0.398}, {"formula": "(H3O)Cl·3H2O", "space_group": "P2_1", "share_of_atoms": 0.35, "formation_energy_eV_per_atom": -1.045, "structure_is_by_analogy": true}, {"formula": "NH4Cl", "space_group": "P-43m", "share_of_atoms": 0.2, "formation_energy_eV_per_atom": -0.706, "structure_is_from": "the Materials Project"}, {"formula": "Hg", "share_of_atoms": 0.025}, {"formula": "HgCl", "space_group": "I4/mmm", "share_of_atoms": 0.017, "formation_energy_eV_per_atom": -0.738, "structure_is_from": "the Materials Project"}, {"formula": "CH4", "space_group": "I-43m", "share_of_atoms": 0.01, "formation_energy_eV_per_atom": -0.258, "structure_is_from": "the Materials Project"}], "energy_above_that_mixture_meV_per_atom": 239}, "structure": {"cell": {"a": 7.047, "b": 9.527, "c": 10.587, "alpha": 72.25, "beta": 76.83, "gamma": 72.54}, "sites": [["N", "2i", 0.1427, 0.1096, 0.076], ["H", "2i", 0.0932, 0.2167, 0.5498], ["H", "2i", 0.0915, 0.5612, 0.3617], ["H", "2i", 0.1683, 0.0219, 0.477], ["H", "2i", 0.2525, 0.2437, 0.9008], ["H", "2i", 0.2979, 0.5924, 0.1378], ["H", "2i", 0.2977, 0.3138, 0.6808], ["H", "2i", 0.3504, 0.9876, 0.5802], ["H", "2i", 0.3563, 0.4237, 0.5142], ["H", "2i", 0.4292, 0.0291, 0.7937], ["H", "2i", 0.4177, 0.7649, 0.9252], ["H", "2i", 0.4826, 0.6146, 0.365], ["Hg", "2i", 0.0277, 0.3335, 0.1714], ["C", "2i", -0.0018, 0.8009, 0.3523], ["C", "2i", 0.012, 0.9448, 0.2779], ["C", "2i", 0.1034, 0.6738, 0.3013], ["C", "2i", 0.1317, 0.9669, 0.1489], ["C", "2i", 0.2181, 0.6901, 0.177], ["C", "2i", 0.2325, 0.8369, 0.0981], ["C", "2i", 0.2332, 0.9431, 0.565], ["C", "2i", 0.2463, 0.1278, 0.9537], ["C", "2i", 0.3245, 0.7896, 0.5365], ["C", "2i", 0.3407, 0.8615, 0.967], ["C", "2i", 0.346, 0.0069, 0.8943], ["C", "2i", 0.4179, 0.3415, 0.6008], ["O", "2i", 0.087, 0.9265, 0.6811], ["O", "2i", 0.269, 0.6752, 0.5956], ["O", "2i", 0.4742, 0.7999, 0.4343], ["Cl", "2i", 0.2636, 0.5054, 0.9214], ["Cl", "2i", 0.2935, 0.2671, 0.2999]], "relaxed_in": "r²SCAN+rVV10", "before_relaxation": {"source": "a measured one from the Crystallography Open Database", "space_group": "P-1", "cell": {"a": 7.264, "b": 9.761, "c": 10.841, "alpha": 71.32, "beta": 75.45, "gamma": 69.82}, "sites": [["N", "2i", 0.1376, 0.1086, 0.0803], ["H", "2i", 0.0649, 0.2133, 0.5665], ["H", "2i", 0.1005, 0.5811, 0.3459], ["H", "2i", 0.1737, 0.0164, 0.4927], ["H", "2i", 0.2515, 0.2256, 0.9117], ["H", "2i", 0.2898, 0.6085, 0.1405], ["H", "2i", 0.311, 0.322, 0.6764], ["H", "2i", 0.3339, 0.9787, 0.5842], ["H", "2i", 0.3511, 0.4159, 0.5283], ["H", "2i", 0.4071, 0.0273, 0.8118], ["H", "2i", 0.4108, 0.784, 0.9293], ["H", "2i", 0.4953, 0.6234, 0.3756], ["Hg", "2i", 0.0192, 0.328, 0.1748], ["C", "2i", 0.008, 0.8015, 0.3478], ["C", "2i", 0.0127, 0.9436, 0.277], ["C", "2i", 0.1094, 0.6776, 0.2957], ["C", "2i", 0.1273, 0.9683, 0.1494], ["C", "2i", 0.2207, 0.6934, 0.1738], ["C", "2i", 0.232, 0.8403, 0.0966], ["C", "2i", 0.2341, 0.9428, 0.5679], ["C", "2i", 0.2428, 0.1281, 0.9589], ["C", "2i", 0.3301, 0.7914, 0.538], ["C", "2i", 0.3404, 0.8652, 0.9673], ["C", "2i", 0.3409, 0.0082, 0.8992], ["C", "2i", 0.4127, 0.3405, 0.601], ["O", "2i", 0.0887, 0.9276, 0.6794], ["O", "2i", 0.2782, 0.6803, 0.593], ["O", "2i", 0.4795, 0.8004, 0.4386], ["Cl", "2i", 0.2584, 0.5079, 0.9214], ["Cl", "2i", 0.2749, 0.267, 0.2968]]}}, "measured": ["Measured at 223 K: a = 7.264 Å, b = 9.761 Å, c = 10.841 Å, α = 71.32°, β = 75.45° and γ = 69.82° (Wang et al., Acta Crystallographica E, 2012; COD 2235512). The relaxed volume is 5.4% smaller. In the measured cell, the relaxed fractional coordinates put every atom but H within 0.15 Å of its measured place, and every H within 0.25 Å. A measured place of H is often rough, above all where it was found with X-rays, which hardly see H and put it too near the atom that it is bonded to."], "notes_on_the_results": {"notes": ["DFT reaches this structure both by itself and after a learned potential has taken the relaxation's first steps. No distortion of lower symmetry was looked for, except any that an order of spins or orbitals brings, so the crystal may be unstable against one.", "Its volume ends 5% smaller than in the measured structure from which it began. The calculation leaves out thermal and zero-point expansion.", "Through its 1 N, 2 O and 3 Cl, Hg shares an edge with 1 Hg. That count leaves out C.", "The strongest bonds, judged by their lengths, form separate HgC₁₂O₃NH₁₁Cl₂ groups, and the shortest contact between those is H–H at 2.19 Å. Between atoms other than H it is C–O at 3.02 Å.", "The formation energy is relative to N₂ molecules, H₂ molecules, solid Hg, graphite, O₂ molecules and Cl₂ molecules.", "No moments survive from a start with parallel spins.", "The band gap is direct, at the zone-boundary point k = (0.5, 0, 0.5). Here k is in the reciprocal axes of the conventional cell."]}, "run_times": {"relaxation_and_ground_state": ["The learned potential PET-MAD, first guess at the structure, which DFT may not use (60 atoms): 42 s on 4 vCPUs (AMD EPYC).", "r²SCAN+rVV10 single point, 3 runs (60 atoms): from 4 s (12 k-points) to 20 s (18 k-points, spin-polarised) on 16 vCPUs, summing to 41 s.", "r²SCAN+rVV10 relaxation, 4 runs (60 atoms): from 10 s (18 k-points, 2 steps) to 42 s (18 k-points, 14 steps) on 16 vCPUs (AMD EPYC), summing to 1.7 min.", "r²SCAN+rVV10 single point with band energies, 2 runs (60 atoms, 18 k-points): 8 s (bands at 7 k-points) and 25 s (bands at 95 k-points) on 16 vCPUs (AMD EPYC).", "r²SCAN+rVV10+SOC single point with band energies (60 atoms, 12 k-points, bands at 13 k-points): 28 s on 16 vCPUs (AMD EPYC).", "Together these used 57 vCPU-minutes."]}}